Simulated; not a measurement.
{"formula": "Tl5ScS4", "space_group": "C2/m", "property": "effective masses", "method": {"name": "r²SCAN+rVV10 without spin–orbit coupling or phonons, as the bare bands' conductivity masses, averaged over each edge's carriers at 300 K", "program": "The DFT code and BoltzTraP2 26.3.1", "known_error": "In our tests against HSE06 with spin–orbit coupling, r²SCAN's mean masses were 8% off for the electrons of 12 semiconductors and 13% off for the holes of nine, which were mostly too light."}, "notes": ["A carrier's mass is the harmonic mean over directions.", "The distance to the next band is the least at one k-point, among the states within 0.1 eV of the edge.", "Spin–orbit coupling on its heavy atoms can change the masses markedly.", "Coordinates of k are in the reciprocal axes of the conventional cell.", "The remaining notes are on the crystal's structure and ground state.", "Without spin–orbit coupling, a narrow gap in r²SCAN+rVV10 of a compound of Sb, Te, Hg or Tl can be too wide as well as too narrow."], "values": {"electron_mass_mₑ": 0.39, "electron_masses_by_direction_mₑ": {"along b": 0.24, "at 13° from the normal to the ab plane": 0.31, "at 13° from a": 2.3}, "electron_density_of_states_mass_mₑ": 0.93, "effective_density_of_conduction_states_at_300_K_per_cm3": 2.3e+19, "conduction_bottom_at": "near k = (0.1, 0.45, −0.03)", "distance_to_the_next_conduction_band_eV": 0.94, "hole_mass_mₑ": 0.53, "hole_masses_by_direction_mₑ": {"at 23° from the normal to the ab plane": 0.31, "along b": 0.74, "at 2° from [10−1]": 0.94}, "hole_density_of_states_mass_mₑ": 0.56, "effective_density_of_valence_states_at_300_K_per_cm3": 1.1e+19, "valence_top_at": "zone-boundary point k = (1, 0, −0.5)", "distance_to_the_next_valence_band_eV": 0.26}, "structure": {"cell": {"a": 17.681, "b": 3.895, "c": 8.263, "beta": 108.1}, "sites": [["Tl", "2a", 0, 0, 0], ["Tl", "4i", 0.3125, 0, 0.1882], ["Tl", "4i", 0.3435, 0, 0.7064], ["Sc", "2c", 0, 0, 0.5], ["S", "4i", 0.1532, 0, 0.5378], ["S", "4i", 0.4791, 0, 0.2783]], "relaxed_in": "r²SCAN+rVV10", "starting_structure": "a calculated one from the Alexandria database"}, "ground_state": {"method": "r²SCAN+rVV10", "program": "dft", "energy_above_hull_meV_per_atom": 30, "magnetic_order": "none"}, "run_times": {"this_property": ["r²SCAN+rVV10 single point with band energies, 6 runs (10 atoms, 96 k-points): from 8 s (bands at 60 k-points) to 38 s (bands at 320 k-points) on 16 vCPUs (Intel Xeon), summing to 1.9 min.", "r²SCAN+rVV10 single point with band energies (10 atoms, 96 k-points, bands at 1 k-point): 13 s on 4 vCPUs (Intel Xeon).", "BoltzTraP2, band interpolation and Boltzmann transport (10 atoms, 3 bands, 683 irreducible k-points): 21 s on 4 vCPUs (AMD EPYC).", "Together these used 33 vCPU-minutes."]}}